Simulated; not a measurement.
{"formula": "PtPBr2", "space_group": "Cm", "property": "one free layer's structure and bands, and the energy to peel it off the crystal", "method": {"name": "r²SCAN+rVV10", "program": "dft", "known_error": "In our tests its exfoliation energies lay within the wide scatter of measurements for three crystals and 35% under the one measurement for a fourth, and of gapless layers only graphene has been compared, whose work function it put 0.3 eV too low."}, "notes": ["The layer is polar, so its work functions are for its lower face and then its upper one, by the heights in its structure.", "The layer's values leave out spin–orbit coupling.", "The shortest contact between the crystal's layers is Br–Br.", "The layer was relaxed with about 14 Å of vacuum between its images, keeping its symmetry, and wasn't tested for distortions or unstable vibrations. Its cell is converged to about 0.3% by its stress, with any steps made between relaxations in fixed cells.", "The space group and the ground state are the bulk crystal's, as are the sizes of the errors in the later notes, though their warnings about the method hold for the layer too."], "structure": {"free_layer": {"layer_group_in_its_standard_setting": "cm11", "cell": {"a": 3.598, "b": 3.73, "gamma": 118.83}, "columns": ["element", "x", "y", "height_Å"], "atoms": [["Pt", 0.9988, 0.9975, 0.619], ["P", 0.3337, 0.6673, -0.301], ["Br", 0.3276, 0.6551, -2.504], ["Br", 0.5607, 0.1213, 2.504]], "relaxed_in": "r²SCAN+rVV10"}, "bulk_crystal": {"cell": {"a": 6.52, "b": 3.588, "c": 8.497, "beta": 109.41}, "sites": [["Pt", "2a", 0, 0, 0], ["P", "2a", 0.2839, 0, 0.884], ["Br", "2a", 0.1577, 0, 0.6106], ["Br", "2a", 0.67, 0, 0.2379]], "relaxed_in": "r²SCAN+rVV10", "starting_structure": "a calculated one from the Alexandria database"}}, "values": {"exfoliation_energy_meV_per_Å2": 21.0, "exfoliation_energy_meV_per_atom": 62, "layer_band_gap_eV": 0.0, "layer_states_at_fermi_level_per_eV_per_atom": 0.28, "layer_work_function_eV": [4.71, 5.71], "layer_step_in_vacuum_level_eV": 1.0, "layer_magnetic_order": "none", "layer_thickness_between_outermost_nuclei_Å": 5.01, "layer_strain_when_freed_percent": {"least": 0.2, "greatest": 0.3}, "layer_spacing_in_the_crystal_Å": 8.01, "shortest_contact_between_layers_Å": 3.66}, "ground_state": {"method": "r²SCAN+rVV10", "program": "dft", "energy_above_hull_meV_per_atom": 41, "magnetic_order": "none"}, "run_times": {"this_property": ["r²SCAN+rVV10 single point, 7 runs (4 atoms): from 11 s to 32 s (both of those: 2,304 k-points) on 16 vCPUs, summing to 2.7 min.", "r²SCAN+rVV10 single point, 2 runs (4 atoms, 256 k-points, cell with vacuum): 8 to 39 s each on 4 vCPUs.", "r²SCAN+rVV10 relaxation in a fixed cell, 4 runs (4 atoms, 256 k-points, cell with vacuum): from 6 s (7 steps) to 15 s (6 steps) on 16 vCPUs, summing to 45 s.", "r²SCAN+rVV10 single point with band energies (4 atoms, 256 k-points, bands at 285 k-points, cell with vacuum): 21 s on 16 vCPUs (Intel Xeon).", "Together these used 64 vCPU-minutes."]}}